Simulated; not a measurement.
{"title": "Selective deposition: binding and first reactions of Ru(dmpd)₂ [bis(2,4-dimethylpentadienyl)ruthenium] on bare Ru(0001)", "notation": "A star marks what is bound to the surface. dmpd is 2,4-dimethylpentadienyl.", "series": [{"series": "Selective deposition: Ru(dmpd)₂ [bis(2,4-dimethylpentadienyl)ruthenium] on each surface", "what_changes": "the surface"}, {"series": "Selective deposition: each precursor on bare Ru(0001)", "what_changes": "the precursor"}], "method": {"slab": "The slab was cut from the bulk crystal, with 4 atomic layers. The lowest 2 are held at the bulk's places. For this record DFT relaxed all but the 32 held atoms of the slab's 64 (Ru₆₄), in a periodic cell of 10.79 by 10.79 Å at 120° (1.01 nm²) that is 30 Å high.", "dft": "Plane-wave PAW DFT, with a cutoff of 510 eV (around which the plane waves fade out), a 3×3 mesh of k-points shifted from Γ by 0.5 and 0.5 of a step, Gaussian smearing of 0.2 eV and a dipole correction. Each gas is one molecule in a box, at the same cutoff. Structures were converged on r²SCAN+rVV10's own forces, to 0.03 eV/Å unless a doubt says otherwise, by our optimiser, in which a learned potential only chooses the next point. Each energy is then a single point with a search for lower electronic states, magnetic ones included. The values in optB88-vdW, rev-vdW-DF2 and RPBE are such single points on r²SCAN+rVV10's structures, and not those methods' own minima or saddles. RPBE has no dispersion term, so can put a state that dispersion binds, as it does a large adsorbed molecule, far too high.", "search_for_poses": "Poses of the whole molecule were proposed by the learned potential PET-MAD-S 1.6.0 and another learned potential, from 240 starts and by brief heating. DFT relaxed 7 of the lowest. The bound state is the lowest that stayed whole, of those and of the reactions' own starts, and a lower one may exist.", "search_for_reactions": "The sorts of reaction were chosen by rule, from the molecule's groups and the face's sites. Each was searched with the potential PET-MAD (PET-MAD-S 1.6, learned from r²SCAN without spin), with D3(BJ) added, from many docked starts at a few sites of each kind and from the lowest poses, by climbing from half-made bonds and by driving them. DFT followed the likeliest paths of the likeliest sorts, going by their tops and by how firmly their products are held. A product is its own path's, and a lower one may lie at another site. A saddle has a negative curvature in DFT, and was followed down on both sides. No barrier was searched for between the gas, the bound state and a path's own start. A lower path, or another reaction altogether, may exist.", "warnings": "The optimiser's points go through the program's interface for dynamics, which can warn of a trajectory's energy whenever the search jumps to an unrelated structure. A real change of electronic state at a given structure shows against its single point, and is then listed as a doubt.", "states": "All of these are r²SCAN+rVV10's, unless a key names another method. An atom's number is its place in the cell, and a bonded neighbour is any atom within about 1.3 times the sum of the covalent radii, which at a saddle can be a mere contact. Energies count from the surface before the step, with any arriving gas far away. An imaginary wavenumber is from DFT's curvature along a direction that the optimiser's model gave, so its size is a lower limit. Where a molecule has no bound empty level, its LUMO is a state of its box. A d band's centre is taken from 10 eV below the Fermi level to 5 eV above. The dipole is the whole cell's, and is positive where its positive end is on top. Lists of vibrations hold the other atoms still, and so can give a smaller imaginary one. Positions are those of the molecule and the atoms that hold it, with the vacuum along +z."}, "known_errors": ["This method's transition states missed our check against measurements: r²SCAN+rVV10 put 18 of 19, mostly of small molecules on silicon and metals, lower against the gas than experiments do, and was off by 0.38 eV on average (76% of their mean size, or 3.7 decades in a rate at 250 °C), and rev-vdW-DF2 by 0.30 eV (59%). A second check judged r²SCAN+rVV10's mean errors by pass marks that we fixed beforehand. Its measurements are mostly of small molecules, and its desorptions mostly of weakly bound ones, near 200 K. The 55 free-energy barriers to desorption from metals were 22% off, mostly too high, which passes, but is no better than guessing one value for all (rev-vdW-DF2 was 30% off, mostly too low, and misses). Without Au and Ag r²SCAN+rVV10's error is 32%, which would miss. The 31 on bare oxides and graphite were 18% off, which passes (rev-vdW-DF2 was 29% off, and misses). The 20 prefactors of desorption were 1.5 decades off, mostly too high, which only just passes, but is no better than guessing one value for all. The 16 free-energy barriers to a first reaction on metals were 26% off, mostly too low, which misses (rev-vdW-DF2 was 26% off, mostly too low, and misses). The 14 free-energy barriers to a layer's decomposition on metals were 51% off, mostly too high, which misses, and is no better than guessing one value for all (rev-vdW-DF2 was 50% off, and misses). The worst was four times too high, in a perfect layer that left its fragments no free site, and 3 more layers gave no value. The 10 chances that a precursor reacts at a collision were 4.2 decades off, too high in 8, which misses, and is no better than guessing one value for all (rev-vdW-DF2 was 4.0 decades off, too high in 8, and misses). About half of those references are our estimates from the dose that saturates a face, whereas the calculation is for its best site. The 12 chances that H₂ or CH₄ reacts at a collision with a metal were 1.6 decades off, too high in 12, which passes (rev-vdW-DF2 was 1.0 decades off, too high in 10, and passes). The 43 full layers' densities were 27% off, which misses. On metals the outcome was right for 42 of 43 molecules that react on heating, and 18 of 27 that leave whole, which misses. Another 5 of its slowest cases hadn't ended. No rate was checked for a precursor of Mo, Ru or Hf, on a native oxide, or for any precursor on a layer.", "In r²SCAN+rVV10, 39 bound states moved by 0.02 eV on average (1% of the binding), and by 0.2 eV at most. The tops of 34 fastest reactions moved by 0.11 eV (11% of the barrier): four were lower by 0.1 to 0.5 eV, and three were higher, the worst by 0.8 and 1.2 eV. Once a slower reaction's top fell by 0.5 eV, which made it the fastest. Both searches share their potentials and their rules for sites, so they can miss the same path.", "Outside the rates, energies are electronic ones, extrapolated to no smearing, with no zero-point, thermal or entropy terms and no spin–orbit coupling. They hold for this slab and coverage, and the slab's size wasn't varied for this case.", "The face is one ideal slab, without steps, defects or impurities other than any that its description names, and it carries one such molecule in each cell.", "These are calculated steps on ideal slabs, and no forecast of whether or where a film grows, even where the methods agree. A rule that we built on such steps called 22 of 50 published cases of selective deposition rightly (44%), where always saying “no selectivity” gets 25."], "doubts": ["Some of these results are doubtful; see the notes after them."], "binding": {"value": {"quantity": "adsorption energy, which is negative where it binds. With its sign turned it's the barrier to desorption, if none lies in the way of adsorption", "eV": {"r²SCAN+rVV10": -3.71, "optB88-vdW": -2.71, "rev-vdW-DF2": -3.01, "RPBE": 0.47}, "agreement": "The slab's 3 methods with dispersion agree on the sign, and span 1.00 eV, or 27% of r²SCAN+rVV10's value. RPBE, without dispersion, has the opposite sign to r²SCAN+rVV10."}, "relaxed_poses_above_the_lowest_in_r²SCAN+rVV10_eV": "0.00, 0.32, 0.67, 0.67, 1.83, 1.83, 1.89. These are the relaxations' own energies, before any search for a lower magnetic state.", "held_by": "3 bonds between its Ru and the face's Ru and 8 bonds between its C and the face's Ru", "shortest_distances_Å": {"its Ru to the face's Ru": 2.62, "its C to the face's Ru": 2.16}, "its_most_stretched_bond": "Ru–C, by 91%", "states": {"the surface alone": {"bonded_neighbours_Å": {"Ru53": "9 Ru at 2.57 to 2.70", "Ru56": "9 Ru at 2.57 to 2.70"}, "bader_charges_e": {"Ru53": -0.06, "Ru56": -0.06}, "work_function_eV": 5.15, "d_band_centres_from_the_fermi_level_eV": {"Ru53": -1.65, "Ru56": -1.65}, "dipole_e_Å": 0.02}, "the free molecule": {"bonded_neighbours_Å": {"Ru65": "10 C at 2.17 to 2.22", "C84": "H92 1.08, H91 1.09, C85 1.43, Ru65 2.17"}, "bader_charges_e": {"Ru65": 0.81, "C84": -0.12}, "homo_lumo_gap_eV": {"r²SCAN+rVV10": 3.61}}, "the bound molecule": {"bonded_neighbours_Å": {"Ru53": "C84 2.16, 10 Ru at 2.60 to 2.84", "Ru56": "10 Ru at 2.57 to 2.84", "Ru65": "C67 2.11, C66 2.14, C88 2.18, C87 2.18, C69 2.24, C85 2.30, C90 2.31, Ru56 2.62, Ru53 2.73, Ru52 2.75", "C84": "H92 1.14, H91 1.15, C85 1.49, Ru53 2.16, Ru54 2.38, Ru58 2.40"}, "bader_charges_e": {"Ru53": 0.1, "Ru56": 0.0, "Ru65": 0.53, "C84": -0.28, "sum over the atoms from the gas": -0.93}, "work_function_eV": 3.15, "dipole_e_Å": 1.11}}, "vibrations": {"method": "r²SCAN+rVV10, harmonic, with imaginary wavenumbers written as negative", "moving_atoms": "C14H22Ru", "zero_point_energy_less_the_reactants_eV": -0.29, "wavenumbers_per_cm": [3125, 3109, 3105, 3100, 3099, 3070, 3064, 3058, 3051, 3031, 3020, 3007, 3001, 2951, 2951, 2927, 2830, 2640, 2559, 2508, 2364, 2084, 1511, 1487, 1481, 1474, 1470, 1468, 1463, 1458, 1450, 1415, 1396, 1391, 1388, 1386, 1382, 1378, 1368, 1367, 1353, 1335, 1308, 1291, 1269, 1240, 1223, 1213, 1175, 1159, 1108, 1102, 1062, 1045, 1043, 1033, 1028, 1023, 1020, 1014, 991, 986, 982, 956, 913, 880, 876, 874, 827, 783, 734, 715, 701, 674, 598, 590, 566, 559, 495, 483, 472, 462, 436, 416, 413, 387, 380, 367, 357, 339, 329, 314, 286, 266, 251, 243, 232, 222, 215, 206, 200, 192, 173, 146, 142, 137, 112, 107, 81, 73, 59]}, "positions_Å": "Ru51 9.44 5.41 12.41; Ru52 8.07 7.81 12.40; Ru53 9.41 10.22 12.40; Ru54 8.10 12.47 12.30; Ru56 10.82 7.76 12.31; Ru57 12.12 10.11 12.33; Ru58 10.78 12.47 12.29; Ru62 8.10 3.11 12.31; Ru65 9.65 8.54 14.52; C66 7.64 7.81 14.65; C67 8.45 7.27 15.71; C68 8.07 7.48 17.15; C69 9.59 6.47 15.38; C70 9.60 5.23 14.58; C71 10.67 4.27 15.05; C72 8.34 4.62 14.13; H73 6.84 8.49 14.97; H74 7.16 7.05 13.91; H75 7.48 8.38 17.31; H76 7.46 6.63 17.48; H77 8.95 7.51 17.80; H78 10.31 6.40 16.20; H79 11.67 4.70 14.97; H80 10.66 3.31 14.50; H81 10.50 4.00 16.11; H82 7.41 5.08 14.50; H83 8.30 3.51 14.32; C84 9.42 11.59 14.07; C85 9.06 10.67 15.18; C86 7.66 10.91 15.67; C87 9.92 10.01 16.11; C88 11.15 9.35 15.87; C89 11.82 8.61 17.00; C90 11.80 9.37 14.59; H91 8.65 12.44 14.15; H92 10.41 12.11 14.28; H93 6.94 10.89 14.84; H94 7.59 11.91 16.12; H95 7.34 10.18 16.42; H96 9.48 9.81 17.09; H97 12.33 7.72 16.62; H98 11.11 8.32 17.77; H99 12.58 9.25 17.47; H100 12.05 10.42 14.24; H101 12.69 8.73 14.60"}, "reactions": [{"sort": "scission of one of its C–H bonds", "equation": "Ru(dmpd)₂ → C₁₄H₂₁Ru* + H*, by C–H scission", "reacting_bonds": {"where_the_path's_search_began": "at a C bonded to one C, two H and one Ru, over one Ru atom", "bonds_to_break": ["C66–H74"], "pairs_that_the_search_drew_together": ["H74–Ru52", "C66–Ru52"]}, "outcome": "One saddle was found on the path. The product has a lower form, which a learned potential found and DFT relaxed, and the way to it wasn't calculated. The reaction energy is that form's.", "doubts": ["Some of these results are doubtful; see the notes after them."], "values": [{"quantity": "barrier, from the bound molecule to the highest saddle", "eV": {"r²SCAN+rVV10": 0.06, "optB88-vdW": 0.1, "rev-vdW-DF2": 0.06, "RPBE": 0.08}, "agreement": "The slab's 3 methods with dispersion span 0.04 eV, about a value near zero."}, {"quantity": "energy of the highest saddle, from the reactants apart", "eV": {"r²SCAN+rVV10": -3.65, "optB88-vdW": -2.6, "rev-vdW-DF2": -2.96, "RPBE": 0.56}, "agreement": "The slab's 3 methods with dispersion agree on the sign, and span 1.05 eV, or 29% of r²SCAN+rVV10's value. RPBE, without dispersion, has the opposite sign to r²SCAN+rVV10."}, {"quantity": "reaction energy with all the products on the surface, from the reactants apart", "eV": {"r²SCAN+rVV10": -4.45, "optB88-vdW": -3.37, "rev-vdW-DF2": -3.7, "RPBE": -0.18}, "agreement": "The slab's 3 methods with dispersion agree on the sign, and span 1.08 eV, or 24% of r²SCAN+rVV10's value. RPBE, without dispersion, has the same sign as r²SCAN+rVV10."}], "states": [{"state": "the path's start", "is": "a minimum", "energy_eV": -3.71, "lengths_Å": {"C66–H74": 1.17, "H74–Ru52": 1.91, "C66–Ru52": 2.29}, "bonded_neighbours_Å": {"Ru52": "H74 1.91, C66 2.29, 10 Ru at 2.63 to 2.76", "C66": "H73 1.09, H74 1.17, C67 1.44, Ru65 2.14, Ru52 2.29", "H74": "C66 1.17, Ru52 1.91"}, "bader_charges_e": {"Ru52": 0.07, "C66": -0.29, "H74": 0.0, "sum over the atoms from the gas": -0.92}, "work_function_eV": 3.15, "dipole_e_Å": 1.11, "other_bonds_since_the_reactants": "Ru51–C70, Ru51–C72, Ru52–Ru65, Ru53–Ru65, Ru53–C84, Ru54–C84, Ru54–H91, Ru56–Ru65 and 4 more formed, and Ru65–C70, Ru65–C72 and Ru65–C84 parted"}, {"state": "the saddle", "is": "a saddle", "energy_eV": -3.65, "lengths_Å": {"C66–H74": 1.42, "H74–Ru52": 1.79, "C66–Ru52": 2.15}, "imaginary_wavenumber_per_cm": 686, "bonded_neighbours_Å": {"Ru52": "H74 1.79, C66 2.15, 10 Ru at 2.64 to 2.77", "C66": "H73 1.09, C67 1.43, Ru65 2.11, Ru52 2.15", "H74": "Ru52 1.79"}, "bader_charges_e": {"Ru52": 0.11, "C66": -0.32, "H74": -0.06, "sum over the atoms from the gas": -1.01}, "work_function_eV": 3.17, "dipole_e_Å": 1.1, "other_bonds_since_the_reactants": "Ru51–C70, Ru51–C72, Ru52–Ru65, Ru53–Ru65, Ru53–C84, Ru54–C84, Ru54–H91, Ru56–Ru65 and 4 more formed, and Ru65–C70, Ru65–C72 and Ru65–C84 parted"}, {"state": "the path's end", "is": "a minimum", "energy_eV": -3.87, "lengths_Å": {"C66–H74": 2.04, "H74–Ru52": 1.87, "C66–Ru52": 2.07}, "bonded_neighbours_Å": {"Ru52": "H74 1.87, C66 2.07, 10 Ru at 2.70 to 2.77", "C66": "H73 1.09, C67 1.42, Ru65 2.07, Ru52 2.07", "H74": "Ru63 1.81, Ru64 1.83, Ru52 1.87"}, "bader_charges_e": {"Ru52": 0.18, "C66": -0.3, "H74": -0.22, "sum over the atoms from the gas": -1.15}, "work_function_eV": 3.2, "dipole_e_Å": 1.08, "other_bonds_since_the_reactants": "Ru51–C70, Ru51–C72, Ru52–Ru65, Ru53–Ru65, Ru53–C84, Ru54–C84, Ru54–H91, Ru56–Ru65 and 6 more formed, and Ru65–C70, Ru65–C72 and Ru65–C84 parted"}, {"state": "the settled product", "bonded_neighbours_Å": {"Ru52": "C66 2.05, 10 Ru at 2.62 to 2.81", "C66": "H73 1.10, C67 1.42, Ru52 2.05, Ru65 2.15", "H74": "Ru59 1.88, Ru60 1.90, Ru64 1.92"}, "bader_charges_e": {"Ru52": 0.12, "C66": -0.34, "H74": -0.3}, "work_function_eV": 3.21, "dipole_e_Å": 1.07}], "vibrations_at_its_top": {"method": "r²SCAN+rVV10, harmonic, with imaginary wavenumbers written as negative", "moving_atoms": "C14H22Ru2", "zero_point_energy_less_the_reactants_eV": -0.39, "wavenumbers_per_cm": [3126, 3105, 3103, 3097, 3069, 3065, 3062, 3058, 3049, 3026, 3020, 3004, 3000, 2954, 2953, 2912, 2846, 2642, 2567, 2554, 2378, 1509, 1486, 1482, 1473, 1470, 1468, 1463, 1458, 1444, 1415, 1394, 1392, 1387, 1384, 1382, 1379, 1368, 1366, 1345, 1338, 1296, 1287, 1278, 1244, 1242, 1219, 1191, 1170, 1150, 1101, 1061, 1046, 1042, 1034, 1031, 1027, 1016, 1015, 1006, 993, 981, 959, 909, 893, 875, 874, 825, 786, 739, 725, 700, 675, 620, 609, 589, 563, 510, 498, 494, 464, 438, 431, 420, 393, 382, 375, 364, 345, 334, 315, 287, 270, 260, 252, 238, 228, 219, 212, 205, 197, 189, 185, 180, 173, 142, 136, 129, 118, 109, 82, 71, 61, -694]}, "positions_Å": {"the saddle": "Ru51 -1.35 5.41 12.41; Ru52 -2.72 7.81 12.42; Ru53 -1.38 10.23 12.39; Ru54 -2.70 12.47 12.29; Ru57 1.34 10.11 12.34; Ru58 -0.01 12.47 12.30; Ru62 -2.69 3.11 12.31; Ru65 -1.14 8.56 14.51; C66 -3.14 7.89 14.52; C67 -2.45 7.27 15.61; C68 -2.93 7.44 17.02; C69 -1.26 6.50 15.36; C70 -1.20 5.25 14.56; C71 -0.11 4.32 15.06; C72 -2.45 4.62 14.12; H73 -3.96 8.54 14.82; H74 -3.84 7.06 13.60; H75 -3.58 8.31 17.14; H76 -3.50 6.56 17.31; H77 -2.09 7.53 17.72; H78 -0.61 6.43 16.23; H79 0.88 4.77 14.97; H80 -0.10 3.36 14.52; H81 -0.28 4.07 16.12; H82 -3.38 5.07 14.48; H83 -2.47 3.51 14.32; C84 -1.36 11.58 14.07; C85 -1.72 10.66 15.19; C86 -3.12 10.92 15.69; C87 -0.87 10.00 16.13; C88 0.37 9.34 15.88; C89 1.01 8.56 17.00; C90 1.04 9.39 14.61; H91 -2.12 12.44 14.15; H92 -0.37 12.11 14.28; H93 -3.84 10.91 14.86; H94 -3.17 11.92 16.13; H95 -3.44 10.20 16.44; H96 -1.31 9.79 17.10; H97 1.52 7.68 16.60; H98 0.28 8.24 17.74; H99 1.76 9.18 17.50; H100 1.27 10.44 14.27; H101 1.92 8.76 14.61", "the settled product": "Ru51 -1.36 5.42 12.40; Ru52 -2.75 7.78 12.40; Ru53 -1.38 10.22 12.37; Ru54 -2.70 12.47 12.30; Ru57 1.34 10.11 12.33; Ru58 -0.01 12.46 12.30; Ru59 -6.75 5.47 12.31; Ru60 2.67 7.77 12.30; Ru62 -2.70 3.11 12.31; Ru63 -4.06 5.45 12.31; Ru64 -5.42 7.81 12.31; Ru65 -1.21 8.56 14.49; C66 -3.23 7.85 14.39; C67 -2.60 7.26 15.51; C68 -3.17 7.40 16.90; C69 -1.37 6.53 15.34; C70 -1.27 5.28 14.56; C71 -0.19 4.36 15.09; C72 -2.50 4.64 14.08; H73 -4.10 8.45 14.67; H74 -6.77 7.01 13.40; H75 -3.91 8.20 16.97; H76 -3.67 6.46 17.17; H77 -2.39 7.57 17.65; H78 -0.78 6.46 16.25; H79 0.81 4.82 15.02; H80 -0.15 3.40 14.56; H81 -0.37 4.12 16.15; H82 -3.44 5.11 14.42; H83 -2.53 3.53 14.31; C84 -1.40 11.54 14.09; C85 -1.79 10.62 15.19; C86 -3.21 10.88 15.66; C87 -0.96 9.96 16.15; C88 0.28 9.31 15.91; C89 0.90 8.51 17.02; C90 0.96 9.38 14.65; H91 -2.16 12.41 14.15; H92 -0.42 12.05 14.31; H93 -3.91 10.89 14.82; H94 -3.26 11.87 16.13; H95 -3.54 10.13 16.38; H96 -1.42 9.74 17.11; H97 1.42 7.63 16.61; H98 0.16 8.18 17.75; H99 1.65 9.11 17.54; H100 1.18 10.42 14.30; H101 1.84 8.74 14.64"}, "notes_on_the_results": {"doubts": ["In the saddle the molecule comes within 2.5 Å of its periodic image, so the values are those of a crowded layer."]}}], "other_sorts_that_were_searched": [{"sort": "scission of its Ru–dmpd bond", "equation": "Ru(dmpd)₂ → Ru(dmpd)* + dmpd*", "outcome": "The potential ranked it behind those above, so DFT didn't follow it."}], "rates": {"about": "Rates are by transition-state theory, from each named method's energies on r²SCAN+rVV10's structures, with a value for each temperature. The spread is the range of the methods' logarithms. rev-vdW-DF2 and optB88-vdW are close kin, so their agreement shows little. Gases are ideal, with their translation, rigid rotation, symmetry number and spin. Calculated vibrations are r²SCAN+rVV10's harmonic ones, of the whole molecule and of the surface's light atoms that it engages. A small imaginary one counts as real, and any under 50 cm⁻¹ is raised to that. Every site is taken to cover 0.2 nm², to match the calculated one, to ignore its neighbours and to trap each molecule that strikes it while it's empty. Desorption follows from that by detailed balance. “At once” marks a constant over kT/h, about 10¹³ s⁻¹, where this theory fails and no spread is given. A reaction's rate is how fast an unreacted site is converted for good, if that were its only reaction. A product can fall back until its by-product leaves, or until a further step uses it up, which is assumed to take a second. Only the time that a site spends unreacted is counted, so a rate can exceed that step's. An H atom that splits off an arriving molecule on a metal is assumed not to return. The rate includes the wait for a molecule, so it can't exceed the collisions, and methods that all reach that limit may still differ on the barrier. Tunnelling, other conformers and a weakly bound molecule's free gliding are left out, so the spread isn't the whole error. These are single steps on an ideal face, and not rates of growth.", "celsius": [150, 250, 350, 450], "gas_pressure_Pa": 10, "log10_collisions_with_a_site_per_second": [4.2, 4.1, 4.1, 4.1], "the_whole_molecule": {"vibrations": "calculated", "entropy_of_adsorption_J_per_mol_K_at_250_C_and_1_bar": -225, "desorption": {"log10_prefactor_per_second_at_250_C": 19.7, "arrhenius_activation_energy_eV_at_250_C": {"r²SCAN+rVV10": 3.93, "rev-vdW-DF2": 3.23, "optB88-vdW": 2.92}, "log10_rate_constant_per_second": {"r²SCAN+rVV10": [-27.1, -18.2, -12.1, -7.8], "rev-vdW-DF2": [-18.8, -11.4, -6.5, -2.9], "optB88-vdW": [-15.1, -8.5, -4.0, -0.8], "spread": [12.0, 9.7, 8.1, 7.0]}}, "log10_share_of_sites_taken_if_it_did_not_react": {"r²SCAN+rVV10": [0.0, 0.0, 0.0, 0.0], "rev-vdW-DF2": [0.0, 0.0, 0.0, 0.0], "optB88-vdW": [0.0, 0.0, 0.0, 0.0], "spread": [0.0, 0.0, 0.0, 0.0]}}, "reactions": [{"equation": "Ru(dmpd)₂ → C₁₄H₂₁Ru* + H*, by C–H scission", "vibrations": "calculated", "over_its_transition_state_from_the_bound_molecule": {"log10_rate_constant_per_second": {"r²SCAN+rVV10": ["at once", "at once", "at once", 13.2], "rev-vdW-DF2": ["at once", "at once", "at once", 13.2], "optB88-vdW": [12.7, 12.8, 12.8, 12.9], "spread": [null, null, null, 0.3]}}, "log10_reverse_rate_constant_per_second": {"r²SCAN+rVV10": [3.4, 5.2, 6.5, 7.4], "rev-vdW-DF2": [4.0, 5.7, 6.9, 7.7], "optB88-vdW": [3.7, 5.5, 6.7, 7.6], "spread": [0.6, 0.5, 0.4, 0.3]}, "log10_chance_that_a_colliding_molecule_reacts_before_it_leaves": {"r²SCAN+rVV10": [0.0, 0.0, 0.0, 0.0], "rev-vdW-DF2": [0.0, 0.0, 0.0, 0.0], "optB88-vdW": [0.0, 0.0, 0.0, 0.0], "spread": [0.0, 0.0, 0.0, 0.0]}, "log10_rate_per_site_per_second": {"r²SCAN+rVV10": [4.2, 4.1, 4.1, 4.1], "rev-vdW-DF2": [4.2, 4.1, 4.1, 4.1], "optB88-vdW": [4.2, 4.1, 4.1, 4.1], "spread": [0.0, 0.0, 0.0, 0.0]}}]}, "notes_on_the_results": {"doubts": ["The bound molecule comes within 2.5 Å of its periodic image, so its energy includes that contact.", "The bound molecule has a bond far longer than in the gas (Ru–C, by 91%), so it's only loosely called whole. Its binding, and the barriers that count from it, are those of a molecule that has already opened or partly come apart."]}, "run_times": ["placing of the adsorbate's starts, by geometry alone: 8 s on 4 vCPUs (AMD EPYC).", "relaxations with a learned potential, and not DFT, 2 runs (101 atoms): 1 to 40 s each on one shared H100.", "anneals by molecular dynamics, and relaxations with a learned potential, and not DFT, 2 runs (101 atoms): 33 to 43 s each on one shared H100.", "search for poses with the learned potential PET-MAD-S 1.6.0 and D3 (101 atoms): 1,149 s on 16 vCPUs (AMD EPYC).", "r²SCAN+rVV10 relaxation, with the learned potential PET-MAD choosing the steps, 9 runs (64 to 101 atoms): 97 to 792 s each on 16 vCPUs (AMD EPYC).", "r²SCAN+rVV10 single point, with a search for lower electronic states, 6 runs (64 to 101 atoms): 640 to 968 s each on 16 vCPUs (AMD EPYC).", "r²SCAN+rVV10 relaxation of a molecule in the DFT code, with the learned potential PET-MAD choosing the steps (37 atoms): 53 s on 16 vCPUs (AMD EPYC).", "r²SCAN+rVV10 single point of a molecule in the DFT code, with a search for lower electronic states (37 atoms): 62 s on 16 vCPUs (AMD EPYC).", "search for the step's paths with the learned potential PET-MAD and D3(BJ), 2 runs (101 atoms): 5,522 to 11,237 s each on 16 vCPUs (AMD EPYC).", "r²SCAN+rVV10 search for saddles and their ends in the DFT code, with the learned potential PET-MAD choosing the steps (101 atoms): 2,471 s on 16 vCPUs (AMD EPYC).", "rev-vdW-DF2 single point, with a search for lower electronic states, 3 runs (64 to 101 atoms): 241 to 582 s each on 16 vCPUs (AMD EPYC).", "optB88-vdW single point, with a search for lower electronic states, 3 runs (64 to 101 atoms): 293 to 801 s each on 16 vCPUs (AMD EPYC, Intel Xeon).", "RPBE single point, with a search for lower electronic states, 3 runs (64 to 101 atoms): 235 to 434 s each on 16 vCPUs (AMD EPYC).", "rev-vdW-DF2 single point of a molecule in the DFT code, with a search for lower electronic states (37 atoms): 20 s on 16 vCPUs (AMD EPYC).", "optB88-vdW single point of a molecule in the DFT code, with a search for lower electronic states (37 atoms): 21 s on 16 vCPUs (AMD EPYC).", "RPBE single point of a molecule in the DFT code, with a search for lower electronic states (37 atoms): 12 s on 16 vCPUs (AMD EPYC).", "rev-vdW-DF2 single points on 3 structures in the DFT code, with a search for lower electronic states (101 atoms): 1,501 s on 16 vCPUs (AMD EPYC).", "optB88-vdW single points on 3 structures in the DFT code, with a search for lower electronic states (101 atoms): 2,051 s on 16 vCPUs (AMD EPYC).", "RPBE single points on 3 structures in the DFT code, with a search for lower electronic states (101 atoms): 1,106 s on 16 vCPUs (AMD EPYC).", "r²SCAN+rVV10 force constants by finite differences in the DFT code, 11 runs (37 to 101 atoms): 256 to 12,972 s each on 16 vCPUs (AMD EPYC, Intel Xeon)."]}